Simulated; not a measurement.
{"formula": "La2MnCuAs2O2", "space_group": "P-4m2", "property": "band gap", "method": {"name": "HSE06, without phonons or spin–orbit coupling", "program": "dft", "known_error": "In our tests HSE06 and r²SCAN disagreed on which magnets are half-metals, as on Co₂MnSi and Co₂FeSi, and we have no test of one spin's gap against measurement."}, "notes": ["HSE06 exaggerates a metal's splitting of the spins, and can make a half-metal of one that really has no such gap, or no moments.", "The calculation keeps the crystal's symmetry, so it could miss a gap that needs orbitals or charges to order, or atoms to pair.", "The remaining notes are on the crystal's structure and ground state.", "r²SCAN can give a metal moments that are too large, or that the real one lacks, and can choose the wrong order."], "caution": "The crystal's structure or ground state is in some doubt; see the notes after the results.", "structure": {"cell": {"a": 4.099, "c": 8.883}, "sites": [["La", "2g", 0, 0.5, 0.3636], ["Mn", "1a", 0, 0, 0], ["Cu", "1b", 0.5, 0.5, 0], ["As", "2g", 0, 0.5, 0.8411], ["O", "1c", 0.5, 0.5, 0.5], ["O", "1d", 0, 0, 0.5]], "relaxed_in": "r²SCAN", "starting_structure": "a calculated one from the Open Quantum Materials Database"}, "values": {"band_gap_eV": 0.0, "gap_of_one_spin_eV": 1.99}, "ground_state": {"method": "r²SCAN", "program": "dft", "energy_above_hull_meV_per_atom": 0, "band_gap_eV": 0.0, "magnetic_order": "ferromagnetic", "kind_of_order_is_decided_in_this_method": false}, "notes_on_the_results": {"notes": ["It is a half-metal in HSE06: the minority spin has a gap of 1.99 eV, with the Fermi level about 0.7 eV above the gap's lower edge.", "In r²SCAN it is a half-metal too.", "The remaining notes are on the crystal's structure and ground state.", "The magnetic order is undecided, since the lowest states are too close to rank with confidence."]}, "run_times": {"this_property": ["HSE06 single point with band energies, 2 runs (8 atoms, 147 k-points, bands at 7 k-points, spin-polarised): 4.7 to 5.3 min each on 16 vCPUs (AMD EPYC).", "PBEsol+U single point, 2 runs (8 atoms, 16 k-points, spin-polarised): 9 to 10 s each on 4 vCPUs (AMD EPYC).", "PBEsol+U search for the lowest filling of the orbitals (8 atoms, 16 k-points, spin-polarised, light settings): 6 s on 4 vCPUs (AMD EPYC).", "Together these used 2.7 vCPU-hours."]}}